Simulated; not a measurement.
{"formula": "La16Al13", "space_group": "P-62m", "property": "phonon-limited electrical resistivity", "method": {"name": "An attempt at harmonic phonons and their coupling to each spin's electrons by linear response in PBEsol, without spin–orbit coupling", "program": "dft", "known_error": "It leaves out magnons and disorder of the spins, and in our tests it gave 0.24 to 0.79 times the measured resistivities of seven magnets that are ordered at 300 K, and Fe's current a polarisation of 21%, against 77% measured in a film (arXiv:2412.20531)."}, "notes": ["It's in PBEsol since we don't run r²SCAN's linear response on magnets."], "caution": "The crystal's structure or ground state is in some doubt; see the notes after the results.", "structure": {"cell": {"a": 9.184, "c": 11.231}, "sites": [["La", "3f", 0.263, 0, 0], ["La", "3g", 0.7712, 0, 0.5], ["La", "4h", "1/3", "2/3", 0.3364], ["La", "6i", 0.6116, 0, 0.1643], ["Al", "2c", "1/3", "2/3", 0], ["Al", "2e", 0, 0, 0.2371], ["Al", "3g", 0.4206, 0, 0.5], ["Al", "6i", 0.2849, 0, 0.2907]], "relaxed_in": "r²SCAN", "starting_structure": "a measured one from the Crystallography Open Database"}, "values": {"resistivity_300K_microohm_cm": null}, "ground_state": {"method": "r²SCAN", "program": "dft", "energy_above_hull_meV_per_atom": 5, "magnetic_order": "ferrimagnetic", "kind_of_order_is_decided_in_this_method": false}, "notes_on_the_results": {"notes": ["No value is given. PBEsol loses its moments, so the response would be of another state than the ground state's. Either state may be the real one.", "The remaining notes are on the crystal's structure and ground state.", "The magnetic order is undecided, since the lowest states are too close to rank with confidence. DFT often gives a metal weak moments that the real one lacks, so this one's may not be real."]}, "run_times": {"this_property": ["PBEsol single point (29 atoms, 18 k-points, spin-polarised): 59 s on 4 vCPUs (Intel Xeon).", "PBEsol single point, 2 runs (29 atoms, 180 k-points): 13 s and 27 s (spin-polarised) on 16 vCPUs (AMD EPYC).", "PBEsol relaxation (29 atoms, 4×4×4 k-mesh, 5 steps): 34 s on 16 vCPUs (Intel Xeon).", "Together these used 24 vCPU-minutes."]}}